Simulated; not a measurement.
{"formula": "CsK2Sb", "space_group": "Fm-3m", "property": "band gap", "method": {"name": "HSE06, without phonons or spin–orbit coupling, but for the values that name the coupling", "program": "dft", "known_error": "In our tests on 150 semiconductors to which it gave 1 to 4 eV, HSE06 missed the measured gap by 0.3 eV on average, and was up to about 1 eV too narrow in ionic ones."}, "notes": ["The change that spin–orbit coupling makes to the gap is from HSE06 made self-consistent with it.", "In our tests on 16 gaps under 4 eV, HSE06 with the coupling was 0.2 eV narrower than measured on average, and it can be 1 eV narrower in an ionic crystal."], "values": {"band_gap_eV": 1.77, "gap_type": "direct", "valence_top_at": "Γ", "conduction_bottom_at": "Γ", "least_direct_gap_eV": 1.77, "band_gap_with_spin_orbit_eV": 1.6, "least_direct_gap_with_spin_orbit_eV": 1.6}, "measured": ["The measured band gap is 1.2 eV, at an unstated temperature, by photoconductivity, taken here to be of the form with space group Fm-3m (quoted by Aryal et al., arXiv:2507.18933, 2025).", "A measured gap includes the effects of vibrations and of spin–orbit coupling, which usually narrow it, and an optical one is lower again by the exciton's binding. Where the gap is indirect, a value that isn't said to be direct or indirect may be the lowest direct gap.", "Measured: band gap 1.0 eV (cubic, p-type photocathode).", "Measured: band gap 1.0 eV (cubic, AlCu2Mn type, p-type).", "Measured: band gap 1.0 eV."], "structure": {"cell": {"a": 8.547}, "sites": [["Cs", "4a", 0, 0, 0], ["K", "8c", 0.25, 0.25, 0.25], ["Sb", "4b", 0.5, 0.5, 0.5]], "relaxed_in": "r²SCAN+rVV10", "starting_structure": "a calculated one from the Materials Project"}, "ground_state": {"method": "r²SCAN+rVV10", "program": "dft", "energy_above_hull_meV_per_atom": 0, "band_gap_eV": 1.71, "band_gap_with_spin_orbit_eV": 1.56, "magnetic_order": "none"}, "run_times": {"this_property": ["HSE06 single point with band energies (4 atoms, 4×4×4 k-mesh, bands at 1 k-point): 7 s on 16 vCPUs (AMD EPYC).", "HSE06 single point (4 atoms, 3×3×3 k-mesh): 5 s on 16 vCPUs (Intel Xeon).", "HSE06+SOC single point (4 atoms, 3×3×3 k-mesh): 10 s on 16 vCPUs (AMD EPYC).", "Together these used 5.9 vCPU-minutes."]}}